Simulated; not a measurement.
{"formula": "AgAl2", "space_group": "P4/nmm", "property": "relaxed structure and formation energy", "method": {"name": "r²SCAN", "program": "dft", "known_error": "On alloys and other crystals with few anions or none in our tests, it missed measured formation enthalpies by 0.05 eV per atom and volumes by 1.5% on average. Its competing phases and elements may have used any of our builds. Put on one zero, their energies agreed within 0.13 meV per atom in nine of ten, but about one magnetic run in fifty ended in another state."}, "notes": ["A learned potential took the relaxation's first steps, and DFT finished it. No distortion of lower symmetry was looked for, except any that an order of spins or orbitals brings, so the crystal may be unstable against one.", "The hull is built from a list of measured and predicted phases of these elements, in the same method. Most of those were relaxed by a learned potential and then loosely by DFT, which in a few left the potential's cell as it was.", "In our tests the cohesive energies of 22 transition metals missed by 0.4 eV per atom on average, and a compound carries its elements' errors in proportion.", "The states at the Fermi level are averaged over about 0.1 eV.", "A label such as Al1 counts that element's sites, in the structure's order.", "The formation energy is relative to fcc Ag and fcc Al."], "caution": "Some of these results are doubtful; see the notes after them.", "structure": {"origin_choice": 2, "cell": {"a": 2.849, "c": 12.027}, "sites": [["Ag", "2c", 0.25, 0.25, 0.0914], ["Al", "2c", 0.25, 0.25, 0.4166], ["Al", "2c", 0.25, 0.25, 0.7478]], "relaxed_in": "r²SCAN", "before_relaxation": {"source": "a calculated one from the Alexandria database", "space_group": "P4/nmm", "origin_choice": 2, "cell": {"a": 2.9, "c": 11.988}, "sites": [["Ag", "2c", 0.25, 0.25, 0.0925], ["Al", "2c", 0.25, 0.25, 0.4182], ["Al", "2c", 0.25, 0.25, 0.7452]]}}, "values": {"formation_energy_eV_per_atom": -0.018, "energy_above_hull_meV_per_atom": 10, "cohesive_energy_eV_per_atom": 3.37, "band_gap_eV": 0.0, "states_at_fermi_level_per_eV_per_atom": 0.28, "unenhanced_sommerfeld_coefficient_mJ_per_K2_per_mol_of_atoms": 0.66, "density_g_per_cm3": 5.51, "volume_Å3_per_atom": 16.27, "magnetic_order": "none", "dimensions_of_bonding": 3, "is_polar": false, "nearest_neighbours_Å": {"Ag–Al": 2.79, "Al–Al": 2.82}, "neighbours": {"Ag": "4 Al at 2.79 Å and 8 Ag (4 at 2.85 and 4 at 2.98 Å) [cuboctahedron]", "Al1": "12 Al (4 at 2.82, 4 at 2.84 and 4 at 2.85 Å) [cuboctahedron]", "Al2": "4 Ag at 2.79 Å and 8 Al (4 at 2.82 and 4 at 2.85 Å) [cuboctahedron]"}, "lowest_mixture_of_other_formulas": [{"formula": "AgAl", "space_group": "Pmmn", "share_of_atoms": 0.667, "formation_energy_eV_per_atom": -0.043, "structure_is_from": "Alexandria"}, {"formula": "Al", "share_of_atoms": 0.333}], "energy_above_that_mixture_meV_per_atom": 10}, "notes_on_the_results": {"notes": ["Another structure of this formula, one from Alexandria in space group P-3m1, lies 7 meV per atom below the crystal. That structure has a formation energy of −0.025 eV per atom and 16.4 Å³ per atom, and is listed with 3 atoms in its primitive cell. On its own mesh of k-points, that structure's gap is zero in r²SCAN.", "No lower state came from starting with parallel spins."]}, "run_times": {"relaxation_and_ground_state": ["The learned potential PET-MAD, first guess at the structure, which DFT may not use (6 atoms): 11 s on 4 vCPUs (Intel Xeon).", "r²SCAN single point, 5 runs (6 atoms): from 6 s (98 k-points, spin-polarised) to 12 s (864 k-points) on 4 vCPUs (Intel Xeon), summing to 44 s.", "r²SCAN relaxation (6 atoms, 392 k-points, 8 steps): 16 s on 4 vCPUs (Intel Xeon).", "r²SCAN relaxation (6 atoms, 864 k-points, 6 steps): 7 s on 16 vCPUs (AMD EPYC).", "r²SCAN single point with band energies (6 atoms, 484 k-points, bands at 207 k-points): 13 s on 4 vCPUs (Intel Xeon).", "Together these used 7.5 vCPU-minutes."]}}